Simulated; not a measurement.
{"formula": "Y4SeS5", "space_group": "Immm", "property": "spin–orbit splittings at the band edges", "method": {"name": "r²SCAN with spin–orbit coupling", "program": "dft", "known_error": "In our tests on 11 semiconductors with no atom heavier than tellurium, r²SCAN's split-off energies were typically 5% under the measured ones (in Carrier and Wei, arXiv:cond-mat/0403409), while its gaps are usually too narrow, and its spin splittings have had only one test against measurement (Sakano et al., arXiv:1205.3005)."}, "notes": ["The bands, and so the gap, were made self-consistent with spin–orbit coupling, with no atom moved.", "The crystal has an inversion, which with time reversal keeps every level twofold, so no band's spins are split.", "Coordinates of k are in the reciprocal axes of the conventional cell."], "caution": "The crystal's structure or ground state is in some doubt; see the notes after the results.", "values": {"r²SCAN_gap_without_the_coupling_eV": 0.75, "r²SCAN_gap_with_the_coupling_eV": 0.73, "valence_top_at": "Γ", "conduction_bottom_at": "zone-boundary point k = (0, 0, 1)", "valence_spin_splitting_meV": 0, "valence_spin_splitting_coefficient_α_eV_Å": 0, "conduction_spin_splitting_meV": 0, "conduction_spin_splitting_coefficient_α_eV_Å": 0}, "structure": {"cell": {"a": 4.047, "b": 7.531, "c": 16.096}, "sites": [["Y", "4g", 0, 0.2385, 0], ["Y", "4i", 0, 0, 0.2893], ["Se", "2c", 0.5, 0.5, 0], ["S", "2b", 0, 0.5, 0.5], ["S", "8l", 0, 0.2632, 0.1659]], "relaxed_in": "r²SCAN+rVV10", "starting_structure": "a calculated one from the Alexandria database"}, "ground_state": {"method": "r²SCAN+rVV10", "program": "dft", "energy_above_hull_meV_per_atom": 64, "magnetic_order": "none"}, "notes_on_the_results": {"notes": ["Without the coupling, neither edge is a threefold level that lies clear of the other bands, so no split-off energy is given.", "The remaining notes are on the crystal's structure and ground state.", "The crystal's relaxation moved far from the starting structure.", "The crystal's relaxation began in space group C2/m with 10 atoms in the primitive cell, and ended within 0.03 Å of the higher symmetry of space group Immm.", "At its size, the gap in r²SCAN+rVV10 is typically 20 to 40% too narrow, by our tests, and can be under half the real one."]}, "run_times": {"this_property": ["r²SCAN single point, 2 runs (10 atoms): 12 s (40 k-points) and 18 s (160 k-points) on 4 vCPUs (AMD EPYC).", "r²SCAN single point with band energies (10 atoms, 96 k-points, bands at 179 k-points): 12 s on 16 vCPUs (AMD EPYC).", "r²SCAN single point with band energies, 2 runs (10 atoms, 96 k-points): 13 s (bands at 11 k-points) and 17 s (bands at 32 k-points) on 4 vCPUs (AMD EPYC).", "r²SCAN+SOC single point with band energies (10 atoms, 64 k-points, with a search for the band edges over many further k-points): 15 s on 16 vCPUs (AMD EPYC).", "Together these used 11 vCPU-minutes."]}}